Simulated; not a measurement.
{"material": "amorphous Ti₁₀Te₉₀ oxide", "nominal_atomic_percent": {"O": 66.67, "Te": 30.0, "Ti": 3.33}, "how_its_cells_were_made": "The learned potential PET-MAD-S 1.6 cooled 6 melts of about 100 atoms (starting temperature 2700 to 3000 K) at 60 to 65 K/ps, with its pressure corrected to DFT's, to 45% of their starting temperature, and then to 300 K in a few ps. VASP, in r²SCAN+rVV10 without spin, then relaxed each glass's atoms and volume at 0 K. Springs kept the hot anions from pairing. So fast a quench leaves more disorder than a real glass has, and the composition may really crystallise or unmix.", "cell": "Number 1 of 5. One cell's values scatter about the glass's.", "atoms_in_the_cell": {"O": 68, "Te": 30, "Ti": 4}, "structure": {"method": "A learned potential's quench, last relaxed in r²SCAN+rVV10 by our DFT code.", "cubic_cell_side_angstrom": 11.653, "positions_angstrom": {"O": [[2.76, 9.14, 0.86], [4.49, 8.26, 8.2], [3.93, 5.29, 7.58], [8.49, 10.53, 9.05], [0.64, 1.62, 5.49], [1.07, 7.36, 11.36], [0.4, 5.88, 9.25], [11.27, 4.19, 5.55], [1.03, 8.67, 8.81], [7.99, 10.64, 0.93], [7.95, 0.43, 6.76], [4.04, 10.94, 2.51], [5.59, 5.16, 0.22], [3.15, 6.73, 10.15], [8.81, 3.88, 1.02], [0.64, 2.75, 10.0], [9.12, 8.43, 0.87], [5.6, 3.38, 9.88], [5.27, 6.8, 4.94], [1.63, 0.76, 8.14], [6.25, 2.62, 0.83], [4.05, 3.67, 2.13], [9.44, 2.65, 7.14], [7.27, 0.09, 3.6], [3.16, 0.35, 5.6], [10.8, 10.91, 1.29], [8.75, 5.99, 11.11], [1.68, 2.88, 0.82], [10.77, 9.11, 4.04], [9.98, 8.0, 9.48], [6.2, 0.64, 10.74], [3.23, 3.14, 5.41], [8.11, 9.42, 4.92], [10.8, 0.5, 10.41], [8.84, 5.28, 6.27], [6.44, 6.47, 7.41], [0.89, 10.11, 11.08], [3.83, 8.07, 3.16], [5.27, 7.88, 0.66], [10.55, 11.64, 7.45], [0.6, 10.42, 5.97], [2.39, 1.48, 3.17], [2.32, 5.55, 1.17], [3.25, 2.38, 9.6], [2.92, 5.76, 4.88], [9.07, 1.36, 1.82], [6.67, 4.71, 2.72], [9.79, 3.27, 10.26], [0.01, 3.02, 2.97], [4.09, 1.18, 0.72], [5.55, 1.42, 5.88], [5.4, 10.26, 0.29], [11.48, 4.79, 0.14], [6.9, 2.65, 7.84], [6.33, 4.09, 5.63], [8.42, 4.87, 8.78], [7.33, 6.98, 1.51], [9.12, 4.1, 3.8], [5.18, 0.64, 8.38], [7.34, 8.58, 10.47], [1.45, 10.59, 3.24], [3.45, 11.13, 10.09], [10.01, 8.93, 6.89], [1.51, 7.91, 4.34], [1.65, 6.71, 6.95], [7.87, 6.58, 4.38], [6.3, 9.32, 2.6], [10.03, 6.27, 2.4]], "Te": [[8.18, 4.23, 10.64], [6.55, 10.14, 4.33], [5.68, 6.16, 1.87], [9.09, 11.26, 2.37], [2.42, 0.11, 1.9], [7.81, 3.23, 2.45], [0.65, 8.87, 2.99], [9.6, 5.92, 4.35], [11.25, 2.9, 11.63], [4.04, 1.71, 4.57], [4.93, 2.55, 8.32], [9.88, 4.41, 7.61], [0.04, 7.3, 8.04], [3.49, 7.65, 4.96], [10.07, 6.82, 0.59], [5.25, 10.91, 9.72], [4.62, 3.41, 0.16], [5.85, 0.43, 0.98], [1.89, 1.16, 9.95], [7.25, 2.29, 6.0], [10.31, 10.32, 5.73], [2.14, 3.98, 2.31], [8.35, 8.63, 8.81], [4.99, 6.61, 8.73], [10.87, 2.61, 4.57], [2.35, 4.96, 6.53], [10.67, 10.45, 11.08], [9.05, 0.68, 8.3], [1.72, 5.56, 10.85], [2.24, 8.72, 10.55]], "Ti": [[1.46, 0.32, 6.35], [4.35, 9.13, 1.7], [7.2, 8.74, 0.71], [6.65, 5.86, 5.7]]}}, "density": {"method": "The volume that VASP's r²SCAN+rVV10 gave after the learned potential's quench.", "known_error": "It was 4% from the measured density (root mean square) in 45 oxide glasses and dense films.", "g_per_cm3": 5.36}, "thermal_conductivity": {"method": "Calculated by the harmonic theory of Allen and Feldman, in r²SCAN+rVV10 without spin, by our plane-wave PAW DFT code. That relaxed the cell's atoms again at its volume, to 0.003 eV/Å, and found its force constants by perturbation theory, at 500 eV and Γ. They were interpolated to 4×4×4 wavevectors, with the long-ranged forces of the Born charges. A mode's diffusivity sums its couplings to the others by the heat flux, and we gave that sum's delta function a Gaussian's standard deviation of 0.92 meV, which is four spacings of the lower half of the modes. The modes have Bose–Einstein statistics, and the structure is frozen at every temperature. Anharmonicity, the long free paths of sound waves, any electrons' heat and a film's interfaces are left out.", "known_error": "It usually reads low, and it failed its check on films. For about 55 bulk oxide glasses at room temperature, it gave a median 0.8 of the measured value, and 0.65 to 1.1 for eight in ten. About a quarter of those were measured as diffusivities, which we multiplied by our own heat capacities. For 19 oxide and nitride films the median was 0.8 too, but that range was 0.5 to 1.6, and it predicted the changes between one laboratory's films no better than assuming none. In–Zn and In–Ga–Zn oxides read 0.45 to 0.75, and no oxide of Hf or Zr could be checked. Other temperatures are nearly unchecked, and the cold values can be much lower still, as Si₃N₄'s was at 100 K.", "at_300_k_w_per_m_k": 0.537, "along_x_y_and_z_at_300_k_w_per_m_k": [0.555, 0.532, 0.524], "by_temperature_w_per_m_k": {"100 K": 0.307, "150 K": 0.397, "200 K": 0.46, "250 K": 0.505, "300 K": 0.537, "400 K": 0.579, "500 K": 0.602, "600 K": 0.617}}, "dielectric_response": {"method": "Perturbation theory in r²SCAN+rVV10 by our DFT code, on a shifted 2×2×2 mesh, with the ions' part from the harmonic modes at Γ. One soft mode can dominate that part in a cell.", "known_error": "These weren't themselves checked against measurements. In 356 oxide cells both constants were a median 2% above those of a method in VASP, whose static constant erred by about 25% against measured oxides. That one was 1.6 to 1.8 times too high for five of nine films with much La or Zr, and only 0.4 to 0.6 of the four highest measured constants, those of Nb₂O₅, SrTa₂O₆, LaLuO₃ and a bismuth borate.", "electronic_dielectric_constant": 4.7, "static_dielectric_constant": 27.0, "mean_born_charges_e": {"O": -2.27, "Te": 4.46, "Ti": 5.1}}, "notes_on_the_results": {"remarks": ["One melt gave no relaxation. The relaxation stalled."]}, "run_times": ["r²SCAN+rVV10 relaxation, perturbation theory with a field and Allen–Feldman sums in our DFT code (102 atoms): 828 s on 16 vCPUs (AMD EPYC)."]}